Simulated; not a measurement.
{"formula": "AgPdSn2F11", "space_group": "C2/m", "property": "relaxed structure and formation energy", "method": {"name": "r²SCAN", "program": "dft", "known_error": "On oxides and halides in our tests, it missed measured formation enthalpies by 0.07 eV per atom and volumes by 1% on average. Its competing phases and elements may have used any of our builds. Put on one zero, their energies agreed within 0.13 meV per atom in nine of ten, but about one magnetic run in fifty ended in another state."}, "notes": ["DFT took every step of the relaxation. No distortion of lower symmetry was looked for, except any that an order of spins or orbitals brings, so the crystal may be unstable against one.", "The values with spin–orbit coupling rest on a further run, with no atom moved and the spins started along c. All the others leave it out.", "The hull is built from a list of measured and predicted phases of these elements, in the same method. Most of those were relaxed by a learned potential and then loosely by DFT, which in a few left the potential's cell as it was.", "In our tests the cohesive energies of 22 transition metals missed by 0.4 eV per atom on average, and a compound carries its elements' errors in proportion.", "A label such as F1 counts that element's sites, in the structure's order.", "Our list of phases has no other structure of this formula, so none was compared.", "Its gap is called direct or indirect in the zone of the magnetic cell, which is twice as large as the crystal's primitive cell and folds its bands.", "r²SCAN can choose the wrong magnetic order, or give one to a crystal that really has none."], "caution": "Some of these results are doubtful; see the notes after them.", "values": {"formation_energy_eV_per_atom": -2.223, "energy_above_hull_meV_per_atom": 23, "cohesive_energy_eV_per_atom": 3.77, "band_gap_eV": 0.87, "gap_is_direct": false, "least_direct_gap_eV": 0.95, "density_g_per_cm3": 4.88, "volume_Å3_per_atom": 14.98, "magnetic_order": "antiferromagnetic", "kind_of_order_is_decided_in_this_method": true, "net_moment_μB_per_formula_unit": 0.0, "formation_energy_with_spin_orbit_eV_per_atom": -2.219, "band_gap_with_spin_orbit_eV": 0.82, "dimensions_of_bonding": 3, "is_polar": false, "nearest_neighbours_Å": {"Sn–F": 1.92, "Pd–F": 2.17, "Ag–F": 2.32}, "neighbours": {"Ag": "8 F (2 at 2.32, 2 at 2.35 and 4 at 2.74 Å) [AgF₈ hexagonal bipyramid]", "Pd": "6 F (4 at 2.17 and 2 at 2.19 Å) [PdF₆ octahedron, angles 86 to 94°]", "Sn": "7 F at 1.92 to 2.13 Å [SnF₇ pentagonal bipyramid]", "F1": "2 Sn at 2.07 Å (180° apart)", "F2": "2 Sn at 2.13 Å and 1 Ag at 2.32 Å", "F3": "1 Sn at 1.95 Å and 1 Pd at 2.19 Å (Sn–F–Pd 168°)", "F4": "1 Sn at 1.92 Å and 1 Ag at 2.35 Å (Sn–F–Ag 178°)", "F5": "1 Sn at 2.04 Å, 1 Pd at 2.17 Å (Sn–F–Pd 146°) and 1 Ag at 2.74 Å"}, "shortest_distances_of_other_pairs_Å": {"Sn–Sn": 3.6, "Ag–Pd": 3.87, "Ag–Sn": 3.9}, "lowest_mixture_of_other_formulas": [{"formula": "PdSnF6", "space_group": "R-3", "share_of_atoms": 0.533, "formation_energy_eV_per_atom": -2.226, "structure_is_by_analogy": true}, {"formula": "AgSnF5", "space_group": "C2/m", "share_of_atoms": 0.467, "formation_energy_eV_per_atom": -2.268, "structure_is_from": "our own calculations"}], "energy_above_that_mixture_meV_per_atom": 23}, "structure": {"cell": {"a": 9.207, "b": 6.917, "c": 7.738, "beta": 114.21}, "sites": [["Ag", "2a", 0, 0, 0], ["Pd", "2c", 0, 0, 0.5], ["Sn", "4i", 0.491, 0, 0.7629], ["F", "2d", 0, 0.5, 0.5], ["F", "4g", 0, 0.336, 0], ["F", "4i", 0.2587, 0, 0.666], ["F", "4i", 0.2802, 0, 0.1246], ["F", "8j", 0.0234, 0.215, 0.3084]], "relaxed_in": "r²SCAN", "before_relaxation": {"source": "a calculated one from the Open Quantum Materials Database", "space_group": "C2/m", "cell": {"a": 9.229, "b": 6.793, "c": 7.697, "beta": 116.03}, "sites": [["Ag", "2a", 0, 0, 0], ["Pd", "2c", 0, 0, 0.5], ["Sn", "4i", 0.4943, 0, 0.7642], ["F", "2d", 0, 0.5, 0.5], ["F", "4g", 0, 0.3316, 0], ["F", "4i", 0.26, 0, 0.6649], ["F", "4i", 0.2723, 0, 0.1069], ["F", "8j", 0.0245, 0.2051, 0.3102]]}}, "notes_on_the_results": {"notes": ["Through its 8 F, Ag shares edges with 2 Pd and 4 Sn, and corners with 2 Sn. Through its 6 F, Pd shares edges with 2 Ag, and corners with 6 Sn. Through its 7 F, Sn shares edges with 2 Ag and 1 Sn, and corners with 1 Ag, 3 Pd and 1 Sn.", "Started from a learned potential's guess instead, DFT relaxes the crystal into another form, which isn't clearly lower.", "The formation energy is relative to fcc Ag, fcc Pd (ferromagnetic in r²SCAN, unlike the real metal; the moments lower that metal by about 10 meV per Pd atom), grey Sn and F₂ molecules.", "Without a U, the gap in r²SCAN of a compound with moments on an open d shell can be several times too narrow."]}, "run_times": {"relaxation_and_ground_state": ["The learned potential PET-MAD, first guess at the structure, which DFT may not use (15 atoms): 14 s on 4 vCPUs (AMD EPYC).", "r²SCAN single point, 3 runs (15 atoms): from 15 s (98 k-points, light settings) to 20 s (48 k-points, spin-polarised) on 4 vCPUs (AMD EPYC), summing to 55 s.", "r²SCAN single point, 15 runs: from 7 s (15 atoms, 98 k-points, spin-polarised, light settings) to 31 s (30 atoms, 96 k-points, spin-polarised) on 16 vCPUs (AMD EPYC), summing to 3.8 min.", "r²SCAN relaxation, 5 runs (15 atoms): from 6 s (75 k-points, 2 steps) to 17 s (72 k-points, 13 steps) on 16 vCPUs (AMD EPYC), summing to 57 s.", "r²SCAN single point with band energies, 4 runs (30 atoms, spin-polarised): from 18 s (30 k-points, bands at 13 k-points) to 67 s (96 k-points, bands at 105 k-points) on 16 vCPUs (AMD EPYC), summing to 2.7 min.", "r²SCAN+SOC single point with band energies (30 atoms, 30 k-points, bands at 13 k-points): 3.4 min on 16 vCPUs (AMD EPYC).", "Together these used 3.0 vCPU-hours."]}}